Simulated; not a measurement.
{"formula": "C4H8N10O4", "space_group": "P2_1/c", "property": "spin–orbit splittings at the band edges", "method": {"name": "r²SCAN with spin–orbit coupling", "program": "dft", "known_error": "In our tests on 11 semiconductors with no atom heavier than tellurium, r²SCAN's split-off energies were typically 5% under the measured ones (in Carrier and Wei, arXiv:cond-mat/0403409), while its gaps are usually too narrow, and its spin splittings have had only one test against measurement (Sakano et al., arXiv:1205.3005)."}, "notes": ["The bands, and so the gap, were made self-consistent with spin–orbit coupling, with no atom moved.", "The crystal has an inversion, which with time reversal keeps every level twofold, so no band's spins are split.", "The remaining notes are on the crystal's structure and ground state.", "In a crystal of molecules, the gap in r²SCAN+rVV10 was typically 35 to 45% narrower than by G₀W₀ in our tests."], "structure": {"cell": {"a": 3.453, "b": 11.501, "c": 12.351, "beta": 99.81}, "sites": [["C", "4e", 0.0523, 0.0608, 0.4795], ["C", "4e", 0.4046, 0.7282, 0.7653], ["H", "4e", 0.2965, 0.7228, 0.4125], ["H", "4e", 0.2523, 0.5591, 0.8289], ["H", "4e", 0.3659, 0.1756, 0.3623], ["H", "4e", 0.4629, 0.6115, 0.3354], ["O", "4e", 0.0021, 0.1476, 0.5341], ["O", "4e", 0.1876, 0.0604, 0.3895], ["N", "4e", 0.3329, 0.6136, 0.7673], ["N", "4e", 0.3545, 0.6932, 0.3396], ["N", "4e", 0.4083, 0.5647, 0.6736], ["N", "4e", 0.4793, 0.2542, 0.3318], ["N", "4e", 0.4801, 0.1438, 0.8861]], "relaxed_in": "r²SCAN+rVV10", "starting_structure": "a measured one from the Crystallography Open Database"}, "values": {"r²SCAN_gap_without_the_coupling_eV": 3.8, "r²SCAN_gap_with_the_coupling_eV": 3.8, "valence_top_at": "Γ", "conduction_bottom_at": "Γ", "valence_spin_splitting_meV": 0, "valence_spin_splitting_coefficient_α_eV_Å": 0, "conduction_spin_splitting_meV": 0, "conduction_spin_splitting_coefficient_α_eV_Å": 0}, "ground_state": {"method": "r²SCAN+rVV10", "program": "dft", "energy_above_hull_meV_per_atom": 210, "magnetic_order": "none"}, "notes_on_the_results": {"notes": ["Without the coupling, neither edge is a threefold level that lies clear of the other bands, so no split-off energy is given.", "The remaining notes are on the crystal's structure and ground state.", "Its volume ends 8% smaller than in the measured structure from which it began. The calculation leaves out thermal and zero-point expansion."]}, "run_times": {"this_property": ["r²SCAN single point, 2 runs (52 atoms): 6 s (24 k-points) and 14 s (90 k-points) on 16 vCPUs (AMD EPYC).", "r²SCAN single point with band energies, 2 runs (52 atoms, 24 k-points): 11 s (bands at 22 k-points) and 17 s (bands at 74 k-points) on 16 vCPUs (AMD EPYC).", "r²SCAN+SOC single point with band energies (52 atoms, 24 k-points, with a search for the band edges over many further k-points): 37 s on 16 vCPUs (AMD EPYC).", "Together these used 23 vCPU-minutes."]}}